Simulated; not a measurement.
{"subject": "Segregation of Al to the coincidence interface of Mo(110) with Si-terminated 3C-SiC(111)", "series": ["Guests at the coincidence interface of Mo(110) with Si-terminated 3C-SiC(111), in which the guest changes", "Al at the interfaces of Mo (bcc), in which the other material or the faces that meet changes"], "method": "Plane-wave PAW r²SCAN, at a cutoff of 450 eV, with no spin–orbit coupling, zero-point energy or entropy. The periodic cell has 150 sites and one guest for every 0.84 nm² of the interface, 8.2 Å from its images. Its size is fixed, and its second interface, whose atoms are held, is 13.0 Å away across the Mo. The learned potential PET-MAD proposed forms at the interface from 26 starts. r²SCAN relaxed 7 of those forms, mostly the likeliest to be lowest. The perfect crystal, in a cell of 128 sites, was searched likewise. The starts had the guest both on sites and in holes, and an atom that it replaces goes to the perfect crystal. A guest beside a vacancy wasn't tried, and a large one may lie lower there. Nor was it tried on the sites of the SiC or inside that, where it may lie lower. Relaxations ran to 0.015 eV/Å, looser than the program's default, on 5 k-points with a Gaussian smearing of 0.25 eV. Each energy is a single point on 30 k-points, at a smearing of 0.15 eV, with a search for lower electronic states, extrapolated to no smearing. In those the program solves a few k-points and interpolates to the rest, which isn't its default, and the search's trials take a coarser mesh. The other cells' meshes are about as dense. The other methods are such single points on r²SCAN's lowest structures, scaled to their own volume of Mo: PBEsol (390 eV, lengths × 0.9932) and RPBE (390 eV, lengths × 1.008). Neighbours are an element's atoms up to 1.25 times as far as its nearest. A segregation energy is a form's energy less that of the guest's lowest form in the perfect crystal, so a negative one means that the interface binds it. Whether the guest would dissolve or precipitate isn't tested.", "known_errors": "In our tests on 6 cases at interfaces, twice the area moved the lowest segregation energy by 0.04 eV on average (8% of the mean size, and at most 0.11 eV), and the change in the work of separation by 0.07 eV on average (8% of the mean size, and at most 0.18 eV). Harder searches on other potentials found a form over 0.05 eV lower, in the bulk or at the interface, in none of 20 random cases, and on the faces in 4 of 20. None of those tests had a compound wire or SiO2. ", "lab_check": "Too few measurements could be compared to pass or fail our segregation energies at interfaces. Against the only one, a loosely measured enthalpy at Al's interface with Al₂O₃, r²SCAN bound the guest too weakly, by 57% of the measured size.", "clean_interface": {"method": "r²SCAN", "surface_cells_of_wire_and_partner": [6, 5], "angle_between_their_shortest_lattice_vectors_deg": 19.5, "wire_strain_percent": 0, "partner_principal_strains_percent": [2.3, 0.2], "wire_thickness_A": 13.0, "partner_thickness_A": 10.2, "wire_atoms_in_a_full_layer": 12, "wire_atoms_added_at_the_interface": -2, "wires_outer_layers": [{"atoms": 10, "spacing_from_the_partners_first_layer_A": 1.9}], "pairs_across_the_interface": {"Mo-C": {"shortest_A": 2.52, "within_2.76_A": {"pairs_per_nm2": 11.9, "mean_A": 2.53}}, "Mo-Si": {"shortest_A": 2.52, "within_3.18_A": {"pairs_per_nm2": 35.6, "mean_A": 2.62}}}, "work_of_separation_J_m2": 4.15, "parted_face": "The faces keep the interface's own arrangement or number of atoms, so they aren't both perfect.", "work_of_adhesion_against_a_perfect_face_J_m2": 3.71, "work_of_parting_one_layer_within_the_wire_J_m2": 5.89, "found_by": "learned potentials' searches over translations and the number of the wire's atoms, with the lowest forms relaxed in r²SCAN. The orientation and termination were chosen, and the interface was kept sharp."}, "in_the_perfect_crystal": [{"form": "in place of Mo", "r²SCAN": {"site_without_the_guest": {"neighbours": "14 Mo at a mean 2.91 Å", "Voronoi_volume_A3": 15.6}, "guest_to_neighbours_A": {"Mo": [2.76, 2.76, 2.76, 2.76, 2.76, 2.76, 2.76, 2.76, 3.11, 3.11, 3.11, 3.11, 3.11, 3.11]}, "guest_Voronoi_volume_A3": 15.9, "largest_move_of_the_host_A": 0.04, "guest_Bader_charge_e": 1.03, "guest_Hirshfeld_moment_muB": 0.0}, "PBEsol": {"guest_Hirshfeld_moment_muB": 0.0}, "RPBE": {"guest_Hirshfeld_moment_muB": 0.0}}], "at_the_interface": [{"form": "in place of Mo, 3.1 Å from the plane", "such_places_per_nm2": 2.37, "r²SCAN": {"site_without_the_guest": {"neighbours": "13 Mo at a mean 2.90 Å", "Voronoi_volume_A3": 16.0}, "guest_to_neighbours_A": {"Mo": [2.7, 2.71, 2.75, 2.75, 2.77, 2.82, 2.83, 2.85, 2.87, 2.91, 3.08, 3.18, 3.29]}, "guest_Voronoi_volume_A3": 16.0, "largest_move_of_the_host_A": 0.12, "guest_Bader_charge_e": 1.06, "guest_Hirshfeld_moment_muB": 0.0, "segregation_energy_eV": 0.09}, "PBEsol": {"guest_Hirshfeld_moment_muB": 0.0}, "RPBE": {"guest_Hirshfeld_moment_muB": 0.0}}, {"form": "in place of Mo, 3.2 Å from the plane", "such_places_per_nm2": 2.37, "r²SCAN": {"site_without_the_guest": {"neighbours": "7 Mo at a mean 2.69 Å", "Voronoi_volume_A3": 16.3}, "guest_to_neighbours_A": {"Mo": [2.55, 2.65, 2.67, 2.72, 2.75, 2.75, 2.77, 2.96, 3.07, 3.12, 3.13]}, "guest_Voronoi_volume_A3": 16.3, "largest_move_of_the_host_A": 0.09, "guest_Bader_charge_e": 1.11, "guest_Hirshfeld_moment_muB": 0.0, "segregation_energy_eV": 0.13}}, {"form": "in place of Mo, 3.2 Å from the plane", "such_places_per_nm2": 2.37, "r²SCAN": {"site_without_the_guest": {"neighbours": "13 Mo at a mean 2.89 Å", "Voronoi_volume_A3": 15.9}, "guest_to_neighbours_A": {"Mo": [2.66, 2.68, 2.73, 2.75, 2.75, 2.8, 2.81, 2.89, 2.98, 3.04, 3.07, 3.19, 3.22]}, "guest_Voronoi_volume_A3": 16.0, "largest_move_of_the_host_A": 0.12, "guest_Bader_charge_e": 1.04, "guest_Hirshfeld_moment_muB": 0.0, "segregation_energy_eV": 0.15}}, {"form": "in place of Mo, 3.2 Å from the plane (the tightest site)", "such_places_per_nm2": 2.37, "r²SCAN": {"site_without_the_guest": {"neighbours": "13 Mo at a mean 2.90 Å", "Voronoi_volume_A3": 15.9}, "guest_to_neighbours_A": {"Mo": [2.65, 2.69, 2.7, 2.72, 2.77, 2.79, 2.8, 2.9, 2.99, 3.07, 3.1, 3.19, 3.24]}, "guest_Voronoi_volume_A3": 16.0, "largest_move_of_the_host_A": 0.08, "guest_Bader_charge_e": 1.09, "guest_Hirshfeld_moment_muB": 0.0, "segregation_energy_eV": 0.18}}, {"form": "in place of Mo, 3.2 Å from the plane", "such_places_per_nm2": 2.37, "r²SCAN": {"site_without_the_guest": {"neighbours": "7 Mo at a mean 2.70 Å", "Voronoi_volume_A3": 16.1}, "guest_to_neighbours_A": {"Mo": [2.57, 2.69, 2.71, 2.73, 2.74, 2.76, 2.83, 3.0, 3.1, 3.12, 3.18]}, "guest_Voronoi_volume_A3": 16.4, "largest_move_of_the_host_A": 0.07, "guest_Bader_charge_e": 1.12, "guest_Hirshfeld_moment_muB": 0.0, "segregation_energy_eV": 0.21}}, {"form": "in place of Mo, 3.2 Å from the plane", "such_places_per_nm2": 2.37, "r²SCAN": {"site_without_the_guest": {"neighbours": "9 Mo at a mean 2.78 Å", "Voronoi_volume_A3": 16.0}, "guest_to_neighbours_A": {"Mo": [2.6, 2.69, 2.75, 2.78, 2.79, 2.79, 2.86, 2.88, 2.96, 3.09, 3.11, 3.16]}, "guest_Voronoi_volume_A3": 16.2, "largest_move_of_the_host_A": 0.07, "guest_Bader_charge_e": 1.13, "guest_Hirshfeld_moment_muB": 0.0, "segregation_energy_eV": 0.21}}, {"form": "in place of Mo, 0.9 Å from the plane (the roomiest site)", "such_places_per_nm2": 2.37, "r²SCAN": {"site_without_the_guest": {"neighbours": "1 C at a mean 2.52 Å, 3 Si at a mean 2.62 Å and 8 Mo at a mean 3.00 Å", "Voronoi_volume_A3": 16.7}, "guest_off_that_site_A": 0.41, "guest_to_neighbours_A": {"Si": [2.53, 2.83, 2.93], "Mo": [2.58, 2.63, 2.84, 2.86, 2.92, 2.96, 3.14], "C": [2.75]}, "guest_Voronoi_volume_A3": 17.1, "largest_move_of_the_host_A": 0.13, "guest_Bader_charge_e": 1.22, "guest_Hirshfeld_moment_muB": 0.0, "segregation_energy_eV": 0.47}}], "lowest_form": {"segregation_energy_eV": {"r²SCAN": 0.09, "PBEsol": 0.11, "RPBE": 0.1}, "agreement": "The methods agree on the sign. In r²SCAN, PBEsol and RPBE the guest prefers the bulk. They span 0.02 eV, or 18% of the largest."}, "cohesion": {"method": "The cell is parted between its two materials by 13 Å of vacuum, with a dipole correction, and relaxed. The change in the work of separation is the guest's energy on the faces less that in its lowest form at the interface (Rice and Wang's measure), so a positive one strengthens it and a negative one embrittles it. This is ideal brittle parting, with no plasticity, and it matters only as far as the guest gathers there. r²SCAN relaxed 5 of the potential's forms on the faces. Some places that would also draw an added Mo atom out of the perfect crystal aren't counted for an added guest. The two materials stay joined at the cell's second interface.", "lab_check": "This sort missed its lab check, of the sign of a guest's effect on adhesion. With the guest in the lowest form that counted on either face, r²SCAN (in some cases r²SCAN+rVV10) had the right sign in 12 of 13 cases where it lowers a measured adhesion, and in 6 of 11 where it raises one (3 of 11 before we found values on oxides' faces unsound, and stopped counting them). With the guest kept on the wire's face those were 9 of 13 and 9 of 11. Most of the measurements are loose, and a bare face can be far more reactive than a real one.", "doubts": ["Some of these results are doubtful; see the notes after them."], "with_the_guest_on_the_face_of_the_wire": {"form": "in place of Mo, in the outermost plane of the face of Mo", "r²SCAN": {"site_without_the_guest": {"neighbours": "9 Mo at a mean 2.83 Å"}, "guest_to_neighbours_A": {"Mo": [2.74, 2.74, 2.77, 2.78, 2.82, 2.83, 2.98, 3.09, 3.13]}, "largest_move_of_the_host_A": 0.08, "guest_Bader_charge_e": 0.54, "guest_Hirshfeld_moment_muB": 0.0, "change_in_work_function_eV": -0.07, "segregation_energy_eV": -0.98}, "PBEsol": {"guest_Hirshfeld_moment_muB": 0.0}, "RPBE": {"guest_Hirshfeld_moment_muB": 0.0}, "change_in_work_of_separation_eV_per_guest": {"r²SCAN": -1.07, "PBEsol": -1.06, "RPBE": -1.0}, "at_this_coverage": {"r²SCAN": {"J_m2": -0.2, "percent_of_the_clean_work": -4.9}}, "agreement": "The methods agree on the sign. In r²SCAN, PBEsol and RPBE it lowers the work of separation of the interface. They span 0.07 eV, or 7% of the largest."}, "with_the_guest_on_the_face_of_the_other_material": {"form": "added, 1.7 Å beyond the outermost plane of the face of SiC", "r²SCAN": {"guest_to_neighbours_A": {"C": [2.38], "Si": [2.44, 2.44, 2.45]}, "largest_move_of_the_host_A": 0.1, "guest_Bader_charge_e": 1.32, "guest_Hirshfeld_moment_muB": 0.04, "change_in_work_function_eV": -0.41, "segregation_energy_eV": -0.63}, "PBEsol": {"guest_Hirshfeld_moment_muB": 0.06}, "RPBE": {"guest_Hirshfeld_moment_muB": 0.05}, "change_in_work_of_separation_eV_per_guest": {"r²SCAN": -0.72, "PBEsol": -1.07, "RPBE": -0.94}, "at_this_coverage": {"r²SCAN": {"J_m2": -0.14, "percent_of_the_clean_work": -3.3}}, "agreement": "The methods agree on the sign. In r²SCAN, PBEsol and RPBE it lowers the work of this parting, which isn't the easiest. They span 0.35 eV, or 33% of the largest."}, "notes_on_the_results": {"doubts": ["In r²SCAN, PBEsol and RPBE, on the faces, the cell without the guest is magnetic, and the guest can change its moments."]}}, "structure": {"about": "The lowest form at the interface, relaxed in r²SCAN, in Å, from the guest outwards. The interface is normal to z.", "cell": [[-2.729, 7.718, 0.0], [-10.914, 0.0, 0.0], [0.109, -0.55, 23.147]], "atoms": "Al 0.00 0.00 0.00; Mo -0.78 -1.21 -2.28; Mo 0.74 1.34 2.24; Mo -0.72 2.65 0.04; Mo 2.75 0.11 -0.02; Mo -2.77 0.13 -0.01; Mo 0.59 -1.67 2.19; Mo 1.11 -2.61 -0.02; Mo 1.03 1.40 -2.25; Mo -1.60 -2.39 0.00; Mo -1.89 -0.34 2.19; Mo -1.66 1.37 -2.20; Mo 1.93 -1.17 -2.23; Mo 1.94 2.66 0.03; Si -0.26 -0.23 4.14; Mo 3.58 -0.34 2.24; Mo -2.12 2.96 2.23; Mo -3.52 -1.18 -2.25; Mo 0.14 -3.78 -2.24; Mo -3.51 2.67 0.02; Mo 0.14 0.11 -4.47; Mo 3.84 -2.42 0.01; Mo 3.77 1.40 -2.24; Mo -2.24 -3.38 2.20; C 0.65 1.32 4.73; Mo 3.35 2.92 2.23; Si 2.47 1.31 4.11; Si -0.29 2.85 4.12; Mo -4.35 -2.57 0.00; Mo -2.57 -3.77 -2.25; Si 2.45 -1.77 4.12; C 0.65 -1.77 4.77; Mo -2.59 0.11 -4.45; Mo -4.43 1.40 -2.24; Mo 3.24 -3.39 2.21; C -2.08 -0.22 4.75; Mo 1.07 -2.47 -4.47; Si -2.98 1.31 4.11; Mo 2.89 -3.77 -2.24; Mo -0.77 2.68 -4.47; Si -0.29 -3.29 4.11; Mo 2.87 0.11 -4.45; Mo 4.69 -1.18 -2.25; Mo -1.68 -2.45 -4.46; Si -3.00 -1.76 4.11; Mo -4.72 1.34 2.23; Mo -5.43 0.09 0.03; Mo 1.97 2.69 -4.48; C 3.38 -0.23 4.75; C -2.09 2.86 4.73; C -2.09 -3.31 4.73; Mo -3.48 2.68 -4.46; Mo 3.78 -2.45 -4.45; C 3.37 2.86 4.74; Mo 5.97 -1.72 2.23; Si 5.20 -0.22 4.16; C 3.36 -3.32 4.74; Mo -6.18 2.67 0.02; Mo -4.40 -2.47 -4.46; Si 0.65 1.31 6.63; Mo -0.74 -1.16 -6.67; C -4.80 1.32 4.73; Mo 1.08 1.40 -6.68; Si 0.66 -1.78 6.65; Mo -5.32 0.11 -4.47; Si -2.07 -0.24 6.64; C -4.81 -1.77 4.76; Mo -1.64 1.42 -6.71; Mo 1.95 -1.18 -6.68; Mo 5.60 -3.76 -2.24; Si 5.16 -3.31 4.12; C 1.57 -0.23 7.24; C -1.16 1.31 7.24; Si 3.38 -0.24 6.64; Si -2.08 2.85 6.63; C -1.16 -1.78 7.24; Si -5.74 2.85 4.12; Mo -3.50 -1.18 -6.68; Si -2.08 -3.32 6.63; Mo 0.13 3.97 -6.72; Mo 3.81 1.42 -6.71; C 1.57 2.85 7.24; Si 3.38 2.85 6.63; Mo -4.38 1.40 -6.68; Mo -6.22 2.68 -4.47; C 1.57 -3.33 7.24; Si 3.38 -3.32 6.64; Mo -2.59 3.99 -6.68; C -3.88 -0.23 7.24; Mo 4.71 -1.16 -6.67; Si -4.80 1.31 6.63; Mo 2.87 3.99 -6.69; Si -4.80 -1.78 6.64; C 4.30 1.31 7.24; C 4.30 -1.78 7.24; C -3.89 2.85 7.24; C -3.89 -3.33 7.23; Mo 0.26 0.14 -8.92; Mo -2.51 0.14 -8.86; Si 1.58 -0.24 9.14; Mo -0.76 2.69 -8.86; Si -1.16 1.30 9.15; Mo 0.97 -2.44 -8.96; Mo 2.95 0.14 -8.86; Mo -1.74 -2.45 -8.85; Si -1.15 -1.79 9.15; Mo -5.32 3.97 -6.72; Mo 2.00 2.70 -8.91; Si 1.57 2.85 9.16; C -0.22 -0.24 9.74; Si 1.58 -3.33 9.14; Mo 3.72 -2.45 -8.85; Si -3.88 -0.24 9.14; Mo -3.46 2.70 -8.91; C 2.48 1.31 9.77; C -0.24 2.83 9.77; C 2.49 -1.79 9.71; Si 4.30 1.30 9.15; Si 4.30 -1.79 9.15; C -2.98 1.31 9.77; C -2.97 -1.79 9.71; Mo -4.49 -2.44 -8.96; C -0.22 -3.33 9.76; Mo -5.20 0.14 -8.92; Si -3.89 2.85 9.16; Si -3.88 -3.33 9.14; C 0.55 1.84 -10.75; C 0.60 -1.23 -10.88; C 5.23 -0.24 9.74; Mo -6.22 2.69 -8.86; C -2.16 0.28 -11.00; C 3.30 0.28 -11.00; C -2.14 3.40 -10.78; C -2.16 -2.77 -10.97; Si -0.37 0.29 -11.51; C 5.24 -3.33 9.76; C -5.70 2.83 9.77; C 3.32 3.40 -10.78; C 3.30 -2.77 -10.97; Si -0.35 -2.77 -11.46; Si 2.39 -1.24 -11.53; Si 2.40 1.82 -11.45; C -4.91 1.84 -10.75; Si -0.33 3.40 -11.47; C -4.86 -1.23 -10.88; Si -3.06 1.82 -11.45; Si -3.07 -1.24 -11.53; Si 5.09 0.29 -11.51; Si 5.11 -2.77 -11.46; Si -5.79 3.40 -11.47"}, "run_times": ["relaxations with the learned potential PET-MAD, which propose the guest's sites, 3 runs (128 to 150 atoms): 89 to 118 s each on 16 vCPUs (AMD EPYC, Intel Xeon).", "r²SCAN relaxation, 13 runs (128 to 150 atoms): 158 to 492 s each on 8 vCPUs (AMD EPYC, Intel Xeon).", "r²SCAN single point, with a search for lower electronic states, in the DFT code, 9 runs (128 to 150 atoms): 340 to 692 s each on 16 vCPUs (AMD EPYC, Intel Xeon).", "r²SCAN single point, with a search for lower electronic states, in the DFT code, 11 runs (128 to 151 atoms): 37 to 99 s each on one H200.", "PBEsol stresses of the perfect crystal, for its lattice, in the DFT code (1 atoms): 5 s on 16 vCPUs (AMD EPYC).", "PBEsol single point, with a search for lower electronic states, in the DFT code, 2 runs (128 to 150 atoms): 193 to 205 s each on 16 vCPUs (AMD EPYC).", "PBEsol single point, with a search for lower electronic states, in the DFT code, 6 runs (128 to 151 atoms): 18 to 75 s each on one H200.", "RPBE stresses of the perfect crystal, for its lattice, in the DFT code (1 atoms): 4 s on 16 vCPUs (AMD EPYC).", "RPBE single point, with a search for lower electronic states, in the DFT code, 2 runs (128 to 150 atoms): 216 to 333 s each on 16 vCPUs (AMD EPYC, Intel Xeon).", "RPBE single point, with a search for lower electronic states, in the DFT code, 6 runs (128 to 151 atoms): 19 to 63 s each on one H200.", "r²SCAN relaxation, 7 runs (150 to 151 atoms): 16 to 28 s each on one H200.", "r²SCAN relaxation, 5 runs (150 to 151 atoms): 397 to 876 s each on 16 vCPUs (AMD EPYC, Intel Xeon)."]}